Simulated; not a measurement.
{"formula": "Pm6US12", "space_group": "R-3", "property": "refractive index and optical absorption", "method": {"name": "r²SCAN+rVV10 by independent particles, moved to HSE06's gap, without excitons, local fields, phonons or spin–orbit coupling", "program": "our DFT code", "known_error": "We have no test with 4f electrons held in the core, and in our tests on 54 other crystals with direct gaps over 1.2 eV, it missed the refractive index measured below the gap by 3% on average."}, "notes": ["The onsets share the error of HSE06's gap. In our three tests on gaps that end in an empty f level, HSE06 without spin–orbit coupling lay 0 to 1.1 eV above the measured optical gap.", "Coordinates of k are in the reciprocal axes of the conventional cell.", "The remaining notes are on the crystal's structure and ground state.", "Pm is calculated as trivalent, with its 4f electrons held in the core, so their moment and levels are left out. Its PAW file is pslibrary's, regenerated with an added f projector that was set by agreement with VASP.", "With spin–orbit coupling a gap in r²SCAN+rVV10 is usually too narrow, so it needn't be nearer the real one than the gap without.", "The ground state's values with spin–orbit coupling are our DFT code's without it, plus the changes that VASP finds in r²SCAN, since our DFT code can't add it with our PAW files that hold 4f electrons in the core."], "caution": "Some of these results are doubtful; see the notes after them.", "values": {"refractive_index_at_long_wavelengths": 2.52, "electronic_permittivity": 6.36, "refractive_index_at_589_nm": 2.76, "refractive_index_at_589_nm_by_polarisation": {"across c": 2.79, "along c": 2.71}, "birefringence_at_long_wavelengths": 0.045, "birefringence_at_589_nm": 0.075, "abbe_number": null, "onset_of_direct_absorption_at_1_per_μm_eV": 2.37, "onset_above_band_gap_eV": 0.36, "onset_of_direct_absorption_at_10_per_μm_eV": 2.8, "direct_absorption_at_589_nm_per_μm": 0.49, "efficiency_of_an_ideal_solar_cell_0.5_μm_thick_by_direct_absorption_percent": 15.1}, "structure": {"cell": {"a": 12.097, "c": 11.504}, "sites": [["Pm", "18f", 0.0455, 0.2679, 0.6343], ["U", "3a", 0, 0, 0], ["S", "18f", 0.0318, 0.218, 0.3947], ["S", "18f", 0.0524, 0.1976, 0.8805]], "relaxed_in": "r²SCAN+rVV10", "starting_structure": "a calculated one from the Alexandria database"}, "ground_state": {"method": "r²SCAN+rVV10", "program": "our DFT code", "energy_above_hull_meV_per_atom": 76, "magnetic_order_without_4f_moments": "none"}, "notes_on_the_results": {"notes": ["Every transition is moved up by 1.17 eV, which makes the least direct gap 2.04 eV, as in HSE06. The band gap in HSE06 is 2.02 eV, and without phonons nothing is absorbed between the two.", "The transition across r²SCAN+rVV10's least direct gap, at a point near k = (0.05, 0.34, 0.27), is forbidden or nearly so: its Kane energy 2|p|²/m is under 0.01 eV. The first transition at that point whose mean Kane energy is 1 eV or more lies 2.76 eV higher.", "Direct absorption that is under 1 per μm, but can still matter in a thick piece, begins at the least direct gap of 2.04 eV.", "Some polarisation reaches 1 per μm at 2.05 eV, but from 2.07 to 2.36 eV none does, and only at 2.38 eV do they all. By axis, it is first reached at 2.38 eV across c and 2.05 eV along c. In between, the strongest absorption falls back to 0.10 per μm, at 2.32 eV.", "Up to 9 eV, the mean ε₂, smoothed by 0.1 eV, has a peak of 8.8 at 7.4 eV.", "Light of 589 nm lies above the direct gap, so the index there is the real part of a complex one, which we haven't tested and which can change fast with the wavelength. The mean index rises by 0.2778 from 656 to 486 nm, for an Abbe number of 6.4, which doesn't count, since the crystal absorbs at or near those wavelengths.", "Sunlight (AM1.5G) offers 14.2 mA/cm² above the band gap of 2.02 eV, of which a film 500 nm thick on a mirror, with no reflection at its front, absorbs 9.6. With only the radiative loss of a perfect absorber with that gap, a film's efficiency would be 15.1%. That is as uncertain as the absorption near the edge.", "The shift exceeds the gap that it corrects, so the strength of the absorption near the edge is uncertain. With an empty 5f shell, the real absorption can begin far under HSE06's gap. UO₃'s begins about 1 eV under it (Wei et al., Chem. Sci. 16, 6744, 2025), and uranyl salts absorb from 2.5 eV (Skrodzki et al., Sci. Rep. 8, 11629, 2018), though our HSE06 gives UO₂F₂ a gap of 5.0 eV. If p, d or f levels of uranium form a band edge, spin–orbit coupling mixes them, which can brighten a weak or forbidden transition, though not one that parity forbids, and can shrink the spread between polarisations. The 4f electrons of Pm are held in the core, so every transition from or to them is missing, and the real crystal can absorb light below these onsets. r²SCAN+rVV10 misplaces the f levels of uranium, so the transitions from or to them are unreliable.", "Spin–orbit coupling, which is left out, narrows the least direct gap by an estimated 0.18 eV, and may move the onsets by as much. The absorption at 589 nm could then be much stronger.", "A weaker band lies below the main absorption, and the onset at 1 per μm may be either's.", "The remaining notes are on the crystal's structure and ground state.", "The ground state's band edges weren't searched for again with spin–orbit coupling, so its gap with that may be too wide.", "At its size, the gap in r²SCAN+rVV10 is typically 20 to 40% too narrow, by our tests, and can be under half the real one."]}, "run_times": {"this_property": ["Our DFT code, HSE06 single point with band energies (19 atoms, 54 k-points, bands at 3 k-points): 2.9 min on 32 vCPUs (AMD EPYC).", "Our DFT code, r²SCAN+rVV10 single point with independent-particle optics (19 atoms, 81 k-points, 206 bands, k·p interpolation between the k-points): 29 s on 16 vCPUs (AMD EPYC).", "Our DFT code, r²SCAN+rVV10 single point with independent-particle optics (19 atoms, 81 k-points, 1 k-point for the optics, 71 empty bands): 49 s on 16 vCPUs (Intel Xeon).", "Together these used 1.9 vCPU-hours."]}}